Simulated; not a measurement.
{"formula": "IrPdZnAl", "space_group": "P4mm", "property": "Bader charges", "method": {"name": "r²SCAN, with Bader's analysis of the density", "program": "our DFT code", "known_error": "In our tests on over 100 crystals, our DFT code's and VASP's mean charges of an element differed by 0.01 e in the median, and by about 0.3 e at most, in perchlorates, where our DFT code's match a calculation with all the electrons."}, "notes": ["A Bader charge is not an oxidation state: in a salt it's usually smaller, and in an alloy it also counts how the atoms share the space.", "Our own script averages the atoms' charges, and gives any maximum of the density on a bond between two like atoms of a non-metal or metalloid to those atoms.", "Electrons between the atoms, as in an electride, count as an atom's unless the density has a maximum there.", "The values leave out spin–orbit coupling."], "structure": {"cell": {"a": 3.023, "c": 5.999}, "sites": [["Ir", "1a", 0, 0, 0], ["Pd", "1a", 0, 0, 0.4883], ["Zn", "1b", 0.5, 0.5, 0.7442], ["Al", "1b", 0.5, 0.5, 0.2329]], "relaxed_in": "r²SCAN", "starting_structure": "a calculated one from the Alexandria database"}, "values": {"mean_charges_e": {"Ir": -1.69, "Pd": -0.99, "Zn": 0.53, "Al": 2.15}, "mean_basin_volumes_Å3": {"Ir": 21.1, "Pd": 18.4, "Zn": 10.5, "Al": 4.8}}, "ground_state": {"method": "r²SCAN", "program": "our DFT code", "energy_above_hull_meV_per_atom": 76, "magnetic_order": "none"}, "run_times": {"this_property": ["Our DFT code, r²SCAN single point with Bader charges (4 atoms, 3,872 k-points): 33 s on 4 vCPUs (AMD EPYC)."]}}